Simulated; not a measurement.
{"formula": "ZnIrNbO6", "space_group": "P4_2nm", "property": "effective masses", "method": {"name": "r²SCAN without spin–orbit coupling or phonons, as the bare bands' conductivity masses, averaged over each edge's carriers at 300 K", "program": "The DFT code and BoltzTraP2 26.3.1"}, "notes": ["A carrier's mass is the harmonic mean over directions.", "The distance to the next band is the least at one k-point, among the states within 0.1 eV of the edge.", "Spin–orbit coupling on its heavy atoms can change the masses markedly.", "The moments are held in their order, which a real crystal may have lost at 300 K. Another order, even of nearly the same energy, can halve or double a heavy mass.", "Values are capped at 50 mₑ. A heavier mass is only rough, and the interpolation's noise can make it far too light.", "The remaining notes are on the crystal's structure and ground state.", "The magnetic orders were compared without spin–orbit coupling, which is strong on Ir, and can change which is lowest.", "r²SCAN can choose the wrong magnetic order, or give one to a crystal that really has none."], "caution": "Some of these results are doubtful; see the notes after them.", "values": {"electron_mass_mₑ": 3.8, "electron_masses_by_direction_mₑ": {"in the ab plane": 2.6, "along c": "over 50"}, "electron_density_of_states_mass_mₑ": 8.1, "effective_density_of_conduction_states_at_300_K_per_cm3": 5.8e+20, "distance_to_the_next_conduction_band_of_its_spin_eV": 0.0, "hole_mass_mₑ": 2.9, "hole_masses_by_direction_mₑ": {"in the ab plane": 7.3, "along c": 1.3}, "hole_density_of_states_mass_mₑ": 4.1, "effective_density_of_valence_states_at_300_K_per_cm3": 2.1e+20, "distance_to_the_next_valence_band_of_its_spin_eV": 0.21}, "structure": {"cell": {"a": 4.645, "c": 9.29}, "sites": [["Zn", "2a", 0, 0, 0], ["Ir", "2a", 0, 0, 0.3327], ["Nb", "2a", 0, 0, 0.6648], ["O", "4c", 0.1903, 0.1903, 0.4998], ["O", "4c", 0.1995, 0.1995, 0.1752], ["O", "4c", 0.2097, 0.2097, 0.8238]], "relaxed_in": "r²SCAN", "starting_structure": "a calculated one from the Alexandria database"}, "ground_state": {"method": "r²SCAN", "program": "dft", "energy_above_hull_meV_per_atom": 80, "magnetic_order": "antiferromagnetic"}, "notes_on_the_results": {"notes": ["Electrons: 2.56 mₑ in the ab plane and 430 along c, with a harmonic mean of 3.82. Their density-of-states mass, with all bands and valleys, is 8.11 mₑ. Two bands of one spin meet at the edge, to within 5 meV.", "The gap of these bands, 0.24 eV, is well under HSE06's, 1.40, but HSE06 can overstate the gaps of such compounds, so either may be the nearer.", "The real crystal may be a metal, without these band edges.", "The magnetic cell is twice as large as the crystal's primitive cell. That folds the bands, so the next band can be the same one, brought from another wavevector.", "The remaining notes are on the crystal's structure and ground state.", "The ground state's band edges weren't searched for again with spin–orbit coupling, so its gap with that may be too wide.", "Without a U, the gap in r²SCAN of a compound with moments on an open d shell can be several times too narrow.", "By the formula's charges, its Ir has four 5d electrons, and in an octahedron spin–orbit coupling usually leaves such an ion with no moment (J = 0). So the real crystal may well have no moments on Ir, and no order of them. In our tests K₂OsBr₆ and Ba₂YIrO₆ kept their moments even with the coupling, though both are really non-magnetic (Warzanowski et al., doi:10.1103/PhysRevB.108.125120, 2023; and Hammerath et al., arXiv:1707.06027, 2017)."], "on_the_method": {"known_error": "We have no test on magnets or on bands as narrow as its electrons', whose masses depend strongly on the functional, and whose real carriers often hop as small polarons."}}, "run_times": {"this_property": ["r²SCAN single point with band energies, 6 runs (36 atoms, 243 k-points, spin-polarised): from 31 s (bands at 1 k-point) to 6.2 min (bands at 320 k-points) on 16 vCPUs (AMD EPYC), summing to 18 min.", "BoltzTraP2, band interpolation and Boltzmann transport (36 atoms, 18 bands, 339 irreducible k-points): 7 s on 4 vCPUs (AMD EPYC).", "Together these used 4.8 vCPU-hours."]}}